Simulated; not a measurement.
{"material": "amorphous Dy₀.₈Hf₀.₂O₁.₆ on 4H-SiC", "family": "amorphous insulators on GaN and silicon carbide", "design": {"channel": "4H-SiC", "host": "Dy", "guest": "Hf", "share": 0.2, "nitrogen": 0}, "what": "one cell of amorphous Dy₀.₈Hf₀.₂O₁.₆", "formula": "Dy32Hf8O64", "method": "Quenched from the melt with the learned potential PET-MAD, which also gave the vibrations, and relaxed with its cell in r²SCAN (our DFT code). The gap with vibrations is from one snapshot, so its difference from the gap at rest is noisy. A gap is at Γ. It passes over one filled level for every 20 anions, and up to as many empty ones that are spread over fewer than ten atoms. The optical permittivity is from r²SCAN in VASP.", "check_against_measurements": {"summary": "Barriers for holes were compared with 18 photoemission values from three groups, mostly of simple oxides on GaN. A change of insulator within one group's values was 0.63 eV off, against 1.03 eV for predicting no change, but among the metal oxides alone it was hardly better than predicting no change. Barriers for electrons failed the same check (1.6 eV off, no better than no change), and oxynitrides, the interface's own dipole and the other properties are unchecked.", "properties": {"barrier for holes": {"bar": "missed, with an error in a change of 0.63 eV, where 0.5 was allowed and predicting no change gives 1.03", "least_change_taken_as_resolved": "0.65 eV"}}, "failed": {"barrier for electrons": "an error in a change of 1.63 eV, against a bar of 0.50 and 1.60 for predicting no change"}}, "known_limit": "Against 12 measured cases on GaN and SiC, ten of this method's conduction edges were within about 0.8 eV, as often high as low. MgO's was about 3 eV too low, and that of an oxide of Al and Ti 1.5 eV too high. So a change in the barrier for electrons between insulators was no better than predicting none. Where our DFT code holds a lanthanide's 4f shell in the core, it uses pslibrary's PAW files with an added f projector. That projector was set by agreement with VASP, so a repeat in VASP isn't wholly independent.", "caveats": ["The learned potential treated Dy as Y. DFT has Dy with its 4f shell in the core, so the edges leave out any 4f levels.", "By our own rule, a cell is partly crystallised if its cations' strongest Bragg peak is over half a perfect crystal's. Glassy ones have 0.15 to 0.4 of it, and some lie between.", "The hybrid's gaps of these glasses can miss those of real films by about 2 eV either way. Silica's is 9.9 eV against a measured 8.9 (Afanas'ev and Stesmans, 2000), and MgO's barriers on GaN are 2.3 eV for holes and 0.1 for electrons, against a measured 1.2 and 2.8 (Supardan and colleagues, 2019)."], "quench_ps": 13.8, "partly_crystallised": true, "density_g_cm3": 8.416, "optical_permittivity_zz": 3.851, "gap_ev": {"r2scan": 4.011, "hse06": 5.011, "dielectric_dependent_pbe0": 5.833, "dielectric_dependent_pbe0_with_vibrations": 5.639}, "cations": {"Dy": {"anions_around": 6.281, "median_bond_angstrom": 2.275}, "Hf": {"anions_around": 6.0, "median_bond_angstrom": 2.114}}, "largest_force_left_ev_angstrom": 0.048, "structure_from_learned_potential": {"lattice_angstrom": [[11.483, 0.0, 0.0], [0.0, 11.483, 0.0], [0.0, 0.0, 11.483]], "sites_fractional": [["Dy", 0.2472, 0.0027, 0.0798], ["Dy", 0.7484, 0.193, 0.7315], ["O", 0.9594, 0.9051, 0.2504], ["Hf", 0.1589, 0.7541, 0.97], ["O", 0.8225, 0.7136, 0.5271], ["O", 0.6377, 0.475, 0.5176], ["O", 0.5913, 0.8053, 0.2105], ["Dy", 0.7051, 0.7701, 0.3649], ["O", 0.3734, 0.9256, 0.2218], ["Hf", 0.5072, 0.8125, 0.5717], ["Dy", 0.775, 0.3502, 0.4576], ["O", 0.3317, 0.8023, 0.5738], ["Hf", 0.6592, 0.6931, 0.0851], ["Dy", 0.5329, 0.1928, 0.9536], ["Dy", 0.0912, 0.7704, 0.2821], ["Dy", 0.2464, 0.2323, 0.8087], ["O", 0.5423, 0.6538, 0.6659], ["O", 0.1086, 0.351, 0.1154], ["O", 0.2817, 0.6166, 0.0362], ["O", 0.0999, 0.7222, 0.4649], ["O", 0.401, 0.5203, 0.8244], ["Dy", 0.3918, 0.7419, 0.1728], ["Dy", 0.8243, 0.8748, 0.6359], ["O", 0.7559, 0.8306, 0.0063], ["Dy", 0.4566, 0.1369, 0.637], ["O", 0.816, 0.0087, 0.7757], ["O", 0.166, 0.1677, 0.9742], ["Dy", 0.2873, 0.2589, 0.1031], ["Hf", 0.899, 0.039, 0.3473], ["O", 0.3769, 0.308, 0.9414], ["O", 0.8913, 0.2361, 0.6055], ["O", 0.5194, 0.595, 0.165], ["O", 0.1546, 0.5334, 0.6419], ["O", 0.948, 0.0992, 0.9692], ["Dy", 0.551, 0.9791, 0.1567], ["O", 0.7498, 0.6377, 0.2375], ["Dy", 0.2062, 0.5095, 0.2053], ["Dy", 0.8863, 0.5187, 0.1834], ["O", 0.906, 0.0015, 0.5215], ["O", 0.6371, 0.1776, 0.5666], ["O", 0.3414, 0.0769, 0.7708], ["O", 0.6552, 0.3755, 0.2992], ["Dy", 0.732, 0.5878, 0.6429], ["Dy", 0.9973, 0.6481, 0.5965], ["O", 0.6011, 0.5897, 0.9459], ["O", 0.5168, 0.817, 0.9967], ["O", 0.4903, 0.871, 0.7443], ["Dy", 0.2116, 0.5356, 0.8299], ["O", 0.4149, 0.0962, 0.0624], ["O", 0.1218, 0.2647, 0.6411], ["O", 0.1875, 0.9211, 0.9092], ["O", 0.984, 0.8362, 0.9772], ["O", 0.868, 0.3576, 0.0647], ["Dy", 0.0533, 0.2681, 0.2814], ["O", 0.2202, 0.1293, 0.2268], ["Dy", 0.7524, 0.4408, 0.9176], ["Dy", 0.8647, 0.9737, 0.0854], ["O", 0.0433, 0.6146, 0.2009], ["O", 0.8946, 0.3707, 0.3068], ["O", 0.7705, 0.1668, 0.3765], ["Dy", 0.5324, 0.507, 0.3502], ["O", 0.865, 0.5565, 0.7842], ["O", 0.3893, 0.486, 0.494], ["Dy", 0.2731, 0.6442, 0.4942], ["O", 0.6818, 0.0812, 0.0565], ["O", 0.7387, 0.7658, 0.7794], ["O", 0.1968, 0.8219, 0.1274], ["O", 0.056, 0.6303, 0.9047], ["O", 0.3255, 0.1823, 0.4929], ["Dy", 0.3518, 0.0613, 0.3582], ["Dy", 0.4633, 0.4723, 0.0211], ["Dy", 0.6471, 0.9223, 0.8639], ["Hf", 0.6383, 0.0574, 0.436], ["O", 0.8898, 0.483, 0.5635], ["O", 0.4697, 0.9902, 0.5053], ["O", 0.914, 0.1378, 0.1997], ["O", 0.7386, 0.9575, 0.3136], ["O", 0.5919, 0.1056, 0.8003], ["O", 0.2772, 0.6621, 0.3048], ["O", 0.8797, 0.2976, 0.8432], ["O", 0.6202, 0.3426, 0.0291], ["O", 0.1089, 0.0178, 0.6868], ["Dy", 0.4976, 0.4532, 0.6659], ["Dy", 0.7438, 0.2549, 0.1841], ["Dy", 0.2777, 0.9064, 0.7348], ["Hf", 0.0271, 0.1264, 0.578], ["O", 0.0531, 0.1267, 0.4098], ["O", 0.1048, 0.3692, 0.8606], ["O", 0.9716, 0.7917, 0.735], ["O", 0.6648, 0.8972, 0.5276], ["O", 0.8166, 0.6031, 0.0172], ["O", 0.5328, 0.102, 0.305], ["Dy", 0.254, 0.3488, 0.522], ["Dy", 0.9775, 0.387, 0.704], ["O", 0.3684, 0.4086, 0.1805], ["O", 0.1659, 0.3994, 0.3607], ["Dy", 0.0075, 0.9735, 0.8418], ["Hf", 0.0046, 0.2691, 0.979], ["Dy", 0.4702, 0.6989, 0.8423], ["Hf", 0.8833, 0.7085, 0.8864], ["O", 0.2708, 0.7292, 0.8269], ["O", 0.6607, 0.3834, 0.7536], ["O", 0.3759, 0.31, 0.6818], ["O", 0.5347, 0.7058, 0.4298]]}, "structure_after_r2scan": {"lattice_angstrom": [[11.32, 0.302, -0.273], [0.302, 11.568, 0.127], [-0.273, 0.127, 11.545]], "sites_fractional": [["Dy", 0.2544, 0.0068, 0.0717], ["Dy", 0.7428, 0.1865, 0.7362], ["O", 0.9554, 0.9107, 0.2492], ["Hf", 0.164, 0.7481, 0.9681], ["O", 0.8227, 0.716, 0.5213], ["O", 0.64, 0.4602, 0.5345], ["O", 0.5829, 0.8073, 0.2119], ["Dy", 0.7044, 0.7736, 0.3614], ["O", 0.3778, 0.9336, 0.2167], ["Hf", 0.5065, 0.814, 0.5705], ["Dy", 0.7809, 0.3511, 0.4541], ["O", 0.3285, 0.8066, 0.5664], ["Hf", 0.658, 0.7028, 0.0839], ["Dy", 0.545, 0.2097, 0.9507], ["Dy", 0.0942, 0.7737, 0.2692], ["Dy", 0.2506, 0.2345, 0.8132], ["O", 0.5422, 0.6488, 0.6672], ["O", 0.1173, 0.3536, 0.1154], ["O", 0.2884, 0.615, 0.0385], ["O", 0.1017, 0.7154, 0.449], ["O", 0.4079, 0.5185, 0.8238], ["Dy", 0.3965, 0.7482, 0.173], ["Dy", 0.831, 0.8736, 0.6362], ["O", 0.7246, 0.8646, 0.0321], ["Dy", 0.4506, 0.1304, 0.6384], ["O", 0.8142, 0.0012, 0.7806], ["O", 0.1751, 0.1718, 0.9753], ["Dy", 0.3029, 0.2599, 0.1099], ["Hf", 0.8945, 0.0424, 0.3482], ["O", 0.3731, 0.321, 0.9476], ["O", 0.8826, 0.2371, 0.6093], ["O", 0.5287, 0.5982, 0.1708], ["O", 0.1646, 0.5273, 0.6358], ["O", 0.9592, 0.1015, 0.9768], ["Dy", 0.5606, 0.9889, 0.1615], ["O", 0.7673, 0.6522, 0.2321], ["Dy", 0.2126, 0.5076, 0.2092], ["Dy", 0.8967, 0.5249, 0.1772], ["O", 0.8947, 0.0085, 0.5228], ["O", 0.6313, 0.1682, 0.5731], ["O", 0.3267, 0.0724, 0.7604], ["O", 0.6523, 0.3839, 0.306], ["Dy", 0.73, 0.5945, 0.6261], ["Dy", 0.0016, 0.6393, 0.5754], ["O", 0.6025, 0.5894, 0.9514], ["O", 0.5026, 0.8031, 0.9942], ["O", 0.486, 0.8674, 0.7402], ["Dy", 0.2173, 0.5291, 0.8239], ["O", 0.4232, 0.1023, 0.0523], ["O", 0.1192, 0.2584, 0.6436], ["O", 0.1893, 0.9161, 0.9076], ["O", 0.9774, 0.8275, 0.9634], ["O", 0.8747, 0.3651, 0.0612], ["Dy", 0.0602, 0.2626, 0.2767], ["O", 0.218, 0.1313, 0.2199], ["Dy", 0.7473, 0.4415, 0.9206], ["Dy", 0.8575, 0.9907, 0.0868], ["O", 0.0504, 0.6218, 0.1876], ["O", 0.8948, 0.3713, 0.3011], ["O", 0.7626, 0.1698, 0.376], ["Dy", 0.5185, 0.5038, 0.3495], ["O", 0.8519, 0.541, 0.7803], ["O", 0.3877, 0.4789, 0.4981], ["Dy", 0.2808, 0.6448, 0.4938], ["O", 0.6862, 0.1102, 0.0751], ["O", 0.7444, 0.7697, 0.7809], ["O", 0.2007, 0.8248, 0.1222], ["O", 0.0656, 0.6193, 0.906], ["O", 0.3241, 0.1871, 0.4875], ["Dy", 0.3447, 0.0561, 0.3607], ["Dy", 0.4646, 0.4815, 0.0306], ["Dy", 0.6403, 0.9173, 0.8588], ["Hf", 0.6363, 0.0596, 0.4392], ["O", 0.8922, 0.4832, 0.5554], ["O", 0.4658, 0.9881, 0.508], ["O", 0.9124, 0.143, 0.2046], ["O", 0.7311, 0.9622, 0.3134], ["O", 0.5873, 0.0991, 0.8071], ["O", 0.29, 0.657, 0.3051], ["O", 0.8806, 0.2929, 0.843], ["O", 0.6234, 0.3544, 0.0412], ["O", 0.0924, 0.0034, 0.6861], ["Dy", 0.4999, 0.4438, 0.6727], ["Dy", 0.7468, 0.2704, 0.1862], ["Dy", 0.2692, 0.9029, 0.7309], ["Hf", 0.0217, 0.1265, 0.5796], ["O", 0.0506, 0.1242, 0.4136], ["O", 0.1035, 0.3704, 0.8581], ["O", 0.9765, 0.7628, 0.7198], ["O", 0.6643, 0.895, 0.5282], ["O", 0.82, 0.6144, 0.0099], ["O", 0.5192, 0.1036, 0.3106], ["Dy", 0.2481, 0.3518, 0.5265], ["Dy", 0.9705, 0.3819, 0.7058], ["O", 0.3827, 0.4088, 0.1937], ["O", 0.1622, 0.3991, 0.3567], ["Dy", 0.0043, 0.9764, 0.8504], ["Hf", 0.0118, 0.273, 0.9778], ["Dy", 0.4688, 0.6938, 0.8382], ["Hf", 0.8964, 0.6909, 0.8715], ["O", 0.2655, 0.7229, 0.8219], ["O", 0.6352, 0.3442, 0.7917], ["O", 0.3752, 0.3061, 0.6871], ["O", 0.5438, 0.702, 0.4368]]}, "run_times": ["r²SCAN and HSE06 on the channel's crystal in our DFT code (8 atoms): 8 s on 16 vCPUs (Intel Xeon).", "melt, quench and vibrations of the glass with PET-MAD, 6 runs (104 atoms): 1,430 to 1,929 s each on 4 vCPUs (AMD EPYC).", "r²SCAN relaxation of the glass in our DFT code, 6 runs (104 atoms): 166 to 786 s each on 16 vCPUs (AMD EPYC, Intel Xeon).", "levels of the glass in our DFT code, once with HSE06 and twice with dielectric-dependent PBE0, 6 runs (104 atoms): 301 to 602 s each on 16 vCPUs (AMD EPYC, Intel Xeon).", "melt and quench of the insulator on the channel with PET-MAD, 10 runs (271 atoms): 616 to 1,399 s each on 16 vCPUs (AMD EPYC, Intel Xeon).", "r²SCAN relaxation of the stack in our DFT code, 10 runs (367 atoms): 161 to 451 s each on 16 vCPUs (AMD EPYC)."]}